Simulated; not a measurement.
{"formula": "EuRhTeO6", "space_group": "P-31c", "property": "plasma frequency and Fermi velocity", "method": {"name": "r²SCAN", "program": "The DFT code and BoltzTraP2 26.3.1", "known_error": "In our tests on 28 metals, its plasma frequencies missed the measured ones by 13% in the median and were mostly too high, most of all in the magnets Fe and FeSn, at 1.7 and 2.6 times the measured."}, "notes": ["BoltzTraP2 interpolated the bands from 657 irreducible k-points. The sums over the Fermi surface are at 300 K, without spin–orbit coupling, averaged over magnetic domains. The plasma frequency is Drude's, unscreened. All electrons are taken to have one mean free path λ, which isn't calculated. Correlations that make electrons heavier are left out.", "r²SCAN puts europium's filled 4f states too high, so the real crystal may be a semiconductor, with no Fermi surface.", "These are the figures of the magnetic order that is given, and can change much with that order.", "The remaining notes are on the crystal's structure and ground state.", "r²SCAN can make the volume of a compound of divalent Eu 5% too small. It also binds trivalent Eu too weakly, by about 0.6 eV for each Eu atom beyond its usual error, in our test against measurement.", "r²SCAN can choose the wrong magnetic order in a metal."], "caution": "The crystal's structure or ground state is in some doubt; see the notes after the results.", "structure": {"cell": {"a": 5.205, "c": 10.087}, "sites": [["Eu", "2b", 0, 0, 0], ["Rh", "2c", "1/3", "2/3", 0.25], ["Te", "2d", "2/3", "1/3", 0.25], ["O", "12i", 0.0116, 0.3696, 0.6429]], "relaxed_in": "r²SCAN", "starting_structure": "a guess, made by putting other elements into another crystal's structure, and relaxing or resizing it with learned potentials"}, "values": {"plasma_frequency_eV": 0.3, "rms_fermi_velocity_1e5_m_per_s": 0.46, "resistivity_times_mean_free_path_1e-16_ohm_m2": 281, "lowest_plasma_frequency_eV": 0.3, "highest_plasma_frequency_eV": 0.31, "resistivity_times_mean_free_path_along_best_axis_1e-16_ohm_m2": 268, "resistivity_times_mean_free_path_along_worst_axis_1e-16_ohm_m2": 288, "spin_polarisation_of_current_percent": 100}, "ground_state": {"method": "r²SCAN", "program": "dft", "energy_above_hull_meV_per_atom": 0, "magnetic_order": "ferromagnetic"}, "notes_on_the_results": {"notes": ["The plasma frequency is 0.30 eV in the ab plane and 0.31 along c, with a root mean square of 0.30.", "The resistivity times λ is 288 × 10⁻¹⁶ Ω m² in the ab plane and 268 along c, with a harmonic mean of 281.", "The mean plasma frequency is 0.30 eV for the majority spin and 0.01 eV for the minority spin, which add in squares. In these sums the two spins have 0.22 and 0.00 states per eV and atom. With one relaxation time, the current's spin polarisation is 100%, in favour of the majority spin.", "The remaining notes are on the crystal's structure and ground state.", "Its Eu has a moment of about 6 μB, which marks it as trivalent, or nearly so. The real trivalent ion has no moment in its ground state, since its orbital moment, which is left out here, cancels its spin. r²SCAN also puts its one empty majority-spin 4f level at or just above the Fermi level, which closes any real gap or makes it far too narrow.", "A distortion to a lower symmetry strains the crystal by up to 0.4%, which is averaged out in the structure that is given.", "r²SCAN puts europium's filled 4f states too high, which often closes a gap, and then makes its magnetic order unreliable. In that functional the crystal's electrons nearly fill whole bands, so the real one may well be a semiconductor."]}, "run_times": {"this_property": ["r²SCAN single point with band energies, 6 runs (18 atoms, 360 k-points, spin-polarised): from 46 s (bands at 95 k-points) to 4.0 min (bands at 320 k-points) on 16 vCPUs (Intel Xeon), summing to 12 min.", "BoltzTraP2, band interpolation and Boltzmann transport, 3 runs (18 atoms, 12 bands): from 4 s (95 irreducible k-points) to 7 s (657 irreducible k-points) on 4 vCPUs (AMD EPYC), summing to 15 s.", "Together these used 3.1 vCPU-hours."]}}